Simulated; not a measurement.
{"formula": "ZnBeSe2", "space_group": "Pmc2_1", "property": "Pockels effect", "method": {"name": "r²SCAN perturbation theory for χ⁽²⁾, the Raman tensors, the Born charges and the vibrations at Γ, in a clamped cell at 0 K and at low optical frequency", "program": "The DFT code, with our own scripts for combining those by Veithen, Gonze and Ghosez's formula", "known_error": "In our tests on ten bulk crystals with gaps over 1.5 eV in r²SCAN, a main entry was typically 16% from the measured one and 0.6 to 1.3 times it, but three or four times off against films of AlN and GaN, and other entries were rougher."}, "notes": ["r is in Voigt's notation, with x, y and z along a, b and c. Symmetry gives the entries that aren't listed, and all change sign in the inverted crystal.", "Each largest value is over all polarisations of the light and directions of the field. The field's sense, which isn't given, is the one that makes r positive, and its parts' signs follow that.", "A field E changes the refractive index n by −n³rE/2.", "The remaining notes are on the crystal's structure and ground state.", "The gap in r²SCAN is typically 20 to 30% too narrow, by our tests."], "values": {"largest_r_pm_per_V": 1.22, "largest_n3r_pm_per_V": 18.1, "largest_n3r_over_the_permittivity_along_the_field_pm_per_V": 2.06, "of_the_largest_r": {"light_polarised": "along c", "field": "along c", "electrons_part_pm_per_V": 1.52, "ions_part_pm_per_V": -0.3, "clamped_permittivity_along_the_field": 8.78, "vibrations_that_give_most": [{"frequency_cm-1": 134, "part_pm_per_V": 0.44, "kinetic_energy": "61% on Se and 33% on Zn"}, {"frequency_cm-1": 227, "part_pm_per_V": -0.22, "kinetic_energy": "68% on Se and 32% on Zn"}, {"frequency_cm-1": 455, "part_pm_per_V": -0.22, "kinetic_energy": "92% on Be"}]}, "r_pm_per_V": {"r33": -1.22, "r23": 0.68, "r42": 0.57, "r51": 0.5, "r13": 0.35}, "electrons_parts_pm_per_V": {"r33": -1.52, "r23": 0.65, "r42": 0.64, "r51": 0.47, "r13": 0.49}, "ions_parts_pm_per_V": {"r33": 0.3, "r23": 0.03, "r42": -0.07, "r51": 0.03, "r13": -0.14}, "refractive_indices_for_light_polarised": {"along a": 2.417, "along b": 2.44, "along c": 2.456}}, "structure": {"cell": {"a": 3.802, "b": 6.64, "c": 6.288}, "sites": [["Zn", "2a", 0, 0.171, 0], ["Be", "2b", 0.5, 0.3395, 0.4964], ["Se", "2a", 0, 0.1822, 0.3883], ["Se", "2b", 0.5, 0.3525, 0.8543]], "relaxed_in": "r²SCAN", "starting_structure": "a calculated one from the Alexandria database"}, "ground_state": {"method": "r²SCAN", "program": "dft", "energy_above_hull_meV_per_atom": 23, "magnetic_order": "none"}, "notes_on_the_results": {"notes": ["The electrons' response keeps r²SCAN's own gap, which is about 3.0 eV on its k-mesh, though a mesh can miss the band edges. The cell is clamped, as above its acoustic resonances, so the part that a piezoelectric strain adds is left out.", "The product n³r is largest for about the same light and field as r.", "The ratio of n³r to the clamped permittivity along the field is largest for about the same light and field as r."]}, "run_times": {"this_property": ["r²SCAN DFPT Raman tensors and χ⁽²⁾ with their ground state (8 atoms, 96 k-points, 360-point k-mesh for the density and further k-points of its own for the field's response): 5.7 min on 16 vCPUs (Intel Xeon).", "r²SCAN DFPT Γ-point phonons, permittivity and Born charges with their ground state (8 atoms, 90 k-points, further k-points of its own for the field's response): 38 s on 16 vCPUs (Intel Xeon).", "Together these used 1.7 vCPU-hours."]}}